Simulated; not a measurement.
{"formula": "YCoBC", "space_group": "P4/nmm", "property": "electric field gradients and quadrupole couplings", "method": {"name": "r²SCAN", "program": "dft", "known_error": "In our tests on 74 crystals, none a known magnet or with a U, 83 quadrupole couplings lay typically 10% from the measured ones, but small ones can be far off, and in four salts with nearly degenerate d orbitals Fe's Mössbauer splittings were mostly 1.6 to 3 times too large."}, "notes": ["The gradients are for atoms at rest. Vzz is the tensor's principal value of largest size. A coupling is the size of eQVzz/h, for the isotope's tabulated quadrupole moment Q (Stone, IAEA, INDC(NDS)-0833, 2021).", "The gradients are those of the magnetic state, whose order, uneven filling of the orbitals or slight distortion can give a site a gradient or an asymmetry that the structure's symmetry forbids. Where it makes a site's atoms differ, the largest is given. An NQR line leaves out the hyperfine field of that order, which would split it.", "The remaining notes are on the crystal's structure and ground state.", "r²SCAN puts the magnetic metals Cr, Fe and Co too low in energy beside many of their compounds, so one that has been made can seem unstable, most of all where that element is among its competing phases.", "r²SCAN can give a metal moments that are too large, or that the real one lacks, and can choose the wrong order."], "caution": "Some of these results are doubtful; see the notes after them.", "values": {"sites": {"Y": {"Vzz_1e21_V_per_m2": 4.83, "asymmetry": 0.0}, "Co": {"Vzz_1e21_V_per_m2": 0.76, "asymmetry": 0.0, "isotope": "59Co", "quadrupole_coupling_size_MHz": 7.73, "highest_NQR_line_MHz": 1.66}, "B": {"Vzz_1e21_V_per_m2": -1.63, "asymmetry": 0.0, "Vzz_axis": "along c (towards a neighbouring C)", "isotope": "11B", "quadrupole_coupling_size_MHz": 1.6, "highest_NQR_line_MHz": 0.801}, "C": {"Vzz_1e21_V_per_m2": -1.78, "asymmetry": 0.0}}}, "structure": {"origin_choice": 2, "cell": {"a": 3.532, "c": 7.772}, "sites": [["Y", "2c", 0.25, 0.25, 0.337], ["Co", "2a", 0.75, 0.25, 0], ["B", "2c", 0.25, 0.25, 0.8443], ["C", "2c", 0.25, 0.25, 0.6525]], "relaxed_in": "r²SCAN", "starting_structure": "a calculated one from the Alexandria database"}, "ground_state": {"method": "r²SCAN", "program": "dft", "energy_above_hull_meV_per_atom": 61, "magnetic_order": "antiferromagnetic"}, "notes_on_the_results": {"notes": ["By Löwdin's projections, B's p orbital along the axis of Vzz holds 0.98 electrons, and the two across it 0.86 each on average. These counts move charge from anions to cations, so they compare only between sites with like neighbours, and to about 0.03 electron. In our tests an imbalance of under 0.2 electron followed the gradient poorly.", "At Y, Co and C, a coarser mesh of k-points may change the gradient by up to a quarter, or by 0.04 × 10²¹ V/m² where it is small."]}, "run_times": {"this_property": ["r²SCAN single point with electric field gradients, 2 runs (16 atoms, spin-polarised): 18 s (484 k-points) and 31 s (972 k-points) on 16 vCPUs (AMD EPYC).", "r²SCAN single point (16 atoms, 484 k-points, spin-polarised): 20 s on 16 vCPUs (AMD EPYC).", "Together these used 18 vCPU-minutes."]}}